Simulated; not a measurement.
{"material": "amorphous Lu₀.₇Hf₀.₃O₁.₂N₀.₃ on GaN", "family": "amorphous insulators on GaN and silicon carbide", "design": {"channel": "GaN", "host": "Lu", "guest": "Hf", "share": 0.3, "nitrogen": 0.2}, "what": "one periodic stack of amorphous Lu₀.₇Hf₀.₃O₁.₂N₀.₃ and GaN(0001), with two interfaces", "formula": "Ga120Hf13Lu30H18N134O59", "method": "Quenched from the melt with the learned potential PET-MAD, and partly relaxed in r²SCAN with the channel's inner planes held. The barriers use this stack's line-up, HSE06 edges for the channel, and dielectric-dependent PBE0 edges for the vibrating glass. The channel is two mirrored halves, whose backs are capped with hydrogen and face each other across a gap.", "check_against_measurements": {"summary": "Barriers for holes were compared with 18 photoemission values from three groups, mostly of simple oxides on GaN. A change of insulator within one group's values was 0.63 eV off, against 1.03 eV for predicting no change, but among the metal oxides alone it was hardly better than predicting no change. Barriers for electrons failed the same check (1.6 eV off, no better than no change), and oxynitrides, the interface's own dipole and the other properties are unchecked.", "properties": {"barrier for holes": {"bar": "missed, with an error in a change of 0.63 eV, where 0.5 was allowed and predicting no change gives 1.03", "least_change_taken_as_resolved": "0.65 eV"}}, "failed": {"barrier for electrons": "an error in a change of 1.63 eV, against a bar of 0.50 and 1.60 for predicting no change"}}, "known_limit": "Against 12 measured cases on GaN and SiC, ten of this method's conduction edges were within about 0.8 eV, as often high as low. MgO's was about 3 eV too low, and that of an oxide of Al and Ti 1.5 eV too high. So a change in the barrier for electrons between insulators was no better than predicting none.", "caveats": ["By our own rule, a cell is partly crystallised if its cations' strongest Bragg peak is over half a perfect crystal's. Glassy ones have 0.15 to 0.4 of it, and some lie between.", "The hybrid's gaps of these glasses can miss those of real films by about 2 eV either way. Silica's is 9.9 eV against a measured 8.9 (Afanas'ev and Stesmans, 2000), and MgO's barriers on GaN are 2.3 eV for holes and 0.1 for electrons, against a measured 1.2 and 2.8 (Supardan and colleagues, 2019)."], "quench_ps": 13.8, "partly_crystallised": false, "strongest_bragg_peak_of_the_cations": 0.265, "barriers_ev": {"electrons": 1.452, "holes": -0.176}, "r2scan_gap_at_one_k_point_ev": 1.645, "largest_force_left_ev_angstrom": 0.059, "structure_from_learned_potential": {"lattice_angstrom": [[9.567, 5.524, 0.0], [-9.567, 5.524, 0.0], [0.0, 0.0, 47.159]], "sites_fractional": [["Ga", 0.001, 0.5034, 0.595], ["Ga", 0.167, 0.8423, 0.5959], ["Ga", 0.9926, 0.9972, 0.5928], ["Ga", 0.165, 0.3239, 0.5962], ["Ga", 0.3276, 0.6639, 0.5991], ["Ga", 0.3399, 0.1701, 0.594], ["Ga", 0.4957, 0.4983, 0.5963], ["Ga", 0.6609, 0.8342, 0.5952], ["Ga", 0.4996, 0.9998, 0.5929], ["Ga", 0.6634, 0.3336, 0.5961], ["Ga", 0.8304, 0.6675, 0.5866], ["Ga", 0.8301, 0.1696, 0.5951], ["N", 0.166, 0.6723, 0.5826], ["N", 0.3339, 0.0021, 0.5803], ["N", 0.1658, 0.1611, 0.5811], ["N", 0.3286, 0.4976, 0.5828], ["N", 0.493, 0.8279, 0.5816], ["N", 0.5034, 0.3388, 0.581], ["N", 0.6625, 0.6671, 0.5815], ["N", 0.8272, 0.0012, 0.5811], ["N", 0.6662, 0.171, 0.581], ["N", 0.8311, 0.4992, 0.5818], ["N", 0.9984, 0.8329, 0.5803], ["N", 0.0004, 0.3339, 0.5824], ["Ga", 0.1679, 0.668, 0.5408], ["Ga", 0.3334, 0.0004, 0.5395], ["Ga", 0.1673, 0.167, 0.5397], ["Ga", 0.3323, 0.5001, 0.5409], ["Ga", 0.4981, 0.8317, 0.5402], ["Ga", 0.5007, 0.3343, 0.5398], ["Ga", 0.6636, 0.6666, 0.5391], ["Ga", 0.8319, 0.0003, 0.5397], ["Ga", 0.6668, 0.1673, 0.5397], ["Ga", 0.833, 0.4975, 0.5392], ["Ga", 0.0024, 0.8351, 0.5386], ["Ga", 0.0006, 0.333, 0.5404], ["N", 0.0, 0.5, 0.5263], ["N", 0.1667, 0.8333, 0.5263], ["N", 0.0, 0.0, 0.5263], ["N", 0.1667, 0.3333, 0.5263], ["N", 0.3333, 0.6667, 0.5263], ["N", 0.3333, 0.1667, 0.5263], ["N", 0.5, 0.5, 0.5263], ["N", 0.6667, 0.8333, 0.5263], ["N", 0.5, 0.0, 0.5263], ["N", 0.6667, 0.3333, 0.5263], ["N", 0.8333, 0.6667, 0.5263], ["N", 0.8333, 0.1667, 0.5263], ["Ga", 0.0, 0.5, 0.4848], ["Ga", 0.1667, 0.8333, 0.4848], ["Ga", 0.0, 0.0, 0.4848], ["Ga", 0.1667, 0.3333, 0.4848], ["Ga", 0.3333, 0.6667, 0.4848], ["Ga", 0.3333, 0.1667, 0.4848], ["Ga", 0.5, 0.5, 0.4848], ["Ga", 0.6667, 0.8333, 0.4848], ["Ga", 0.5, 0.0, 0.4848], ["Ga", 0.6667, 0.3333, 0.4848], ["Ga", 0.8333, 0.6667, 0.4848], ["Ga", 0.8333, 0.1667, 0.4848], ["N", 0.1667, 0.6667, 0.4712], ["N", 0.3333, 1.0, 0.4712], ["N", 0.1667, 0.1667, 0.4712], ["N", 0.3333, 0.5, 0.4712], ["N", 0.5, 0.8333, 0.4712], ["N", 0.5, 0.3333, 0.4712], ["N", 0.6667, 0.6667, 0.4712], ["N", 0.8333, 1.0, 0.4712], ["N", 0.6667, 0.1667, 0.4712], ["N", 0.8333, 0.5, 0.4712], ["N", 0.0, 0.8333, 0.4712], ["N", 1.0, 0.3333, 0.4712], ["Ga", 0.1667, 0.6667, 0.4297], ["Ga", 0.3333, 1.0, 0.4297], ["Ga", 0.1667, 0.1667, 0.4297], ["Ga", 0.3333, 0.5, 0.4297], ["Ga", 0.5, 0.8333, 0.4297], ["Ga", 0.5, 0.3333, 0.4297], ["Ga", 0.6667, 0.6667, 0.4297], ["Ga", 0.8333, 1.0, 0.4297], ["Ga", 0.6667, 0.1667, 0.4297], ["Ga", 0.8333, 0.5, 0.4297], ["Ga", 0.0, 0.8333, 0.4297], ["Ga", 1.0, 0.3333, 0.4297], ["N", 0.0, 0.5, 0.4162], ["N", 0.1667, 0.8333, 0.4162], ["N", 0.0, 0.0, 0.4162], ["N", 0.1667, 0.3333, 0.4162], ["N", 0.3333, 0.6667, 0.4162], ["N", 0.3333, 0.1667, 0.4162], ["N", 0.5, 0.5, 0.4162], ["N", 0.6667, 0.8333, 0.4162], ["N", 0.5, 0.0, 0.4162], ["N", 0.6667, 0.3333, 0.4162], ["N", 0.8333, 0.6667, 0.4162], ["N", 0.8333, 0.1667, 0.4162], ["Ga", 0.0, 0.5, 0.3747], ["Ga", 0.1667, 0.8333, 0.3747], ["Ga", 0.0, 0.0, 0.3747], ["Ga", 0.1667, 0.3333, 0.3747], ["Ga", 0.3333, 0.6667, 0.3747], ["Ga", 0.3333, 0.1667, 0.3747], ["Ga", 0.5, 0.5, 0.3747], ["Ga", 0.6667, 0.8333, 0.3747], ["Ga", 0.5, 0.0, 0.3747], ["Ga", 0.6667, 0.3333, 0.3747], ["Ga", 0.8333, 0.6667, 0.3747], ["Ga", 0.8333, 0.1667, 0.3747], ["N", 0.1667, 0.6667, 0.3611], ["N", 0.3333, 1.0, 0.3611], ["N", 0.1667, 0.1667, 0.3611], ["N", 0.3333, 0.5, 0.3611], ["N", 0.5, 0.8333, 0.3611], ["N", 0.5, 0.3333, 0.3611], ["N", 0.6667, 0.6667, 0.3611], ["N", 0.8333, 1.0, 0.3611], ["N", 0.6667, 0.1667, 0.3611], ["N", 0.8333, 0.5, 0.3611], ["N", 0.0, 0.8333, 0.3611], ["N", 1.0, 0.3333, 0.3611], ["H", 0.3333, 1.0, 0.3395], ["H", 0.1667, 0.1667, 0.3395], ["H", 0.3333, 0.5, 0.3395], ["H", 0.5, 0.8333, 0.3395], ["H", 0.6667, 0.6667, 0.3395], ["H", 0.6667, 0.1667, 0.3395], ["H", 0.8333, 0.5, 0.3395], ["H", 0.0, 0.8333, 0.3395], ["H", 1.0, 0.3333, 0.3395], ["Ga", 0.0022, 0.4973, 0.9971], ["Ga", 0.1668, 0.8342, 0.0026], ["Ga", 0.006, 0.0013, 0.0015], ["Ga", 0.1795, 0.3355, 0.9983], ["Ga", 0.3338, 0.6764, 0.9945], ["Ga", 0.3337, 0.1702, 0.0066], ["Ga", 0.4949, 0.5011, 0.0053], ["Ga", 0.6752, 0.8387, 0.0006], ["Ga", 0.5076, 0.0034, 0.9991], ["Ga", 0.6706, 0.3392, 0.9984], ["Ga", 0.8385, 0.6652, 0.9988], ["Ga", 0.8381, 0.1694, 0.0026], ["N", 0.167, 0.6654, 0.0124], ["N", 0.339, 0.0042, 0.0138], ["N", 0.1675, 0.167, 0.0158], ["N", 0.3346, 0.5117, 0.0135], ["N", 0.503, 0.8343, 0.0126], ["N", 0.503, 0.337, 0.0137], ["N", 0.6689, 0.6649, 0.0125], ["N", 0.8406, 0.0028, 0.0149], ["N", 0.6684, 0.172, 0.0134], ["N", 0.8379, 0.4999, 0.0131], ["N", 0.9988, 0.8328, 0.0145], ["N", 0.0115, 0.3365, 0.0126], ["Ga", 0.1667, 0.6647, 0.0542], ["Ga", 0.3345, 0.9992, 0.0559], ["Ga", 0.1651, 0.1669, 0.0566], ["Ga", 0.3318, 0.5022, 0.0551], ["Ga", 0.4993, 0.8322, 0.0542], ["Ga", 0.5023, 0.3343, 0.0564], ["Ga", 0.6687, 0.6679, 0.0552], ["Ga", 0.8343, 0.0004, 0.0558], ["Ga", 0.6663, 0.1672, 0.0549], ["Ga", 0.8349, 0.5001, 0.0544], ["Ga", 0.9993, 0.833, 0.0555], ["Ga", 0.0022, 0.3349, 0.0544], ["N", 0.0, 0.5, 0.0686], ["N", 0.1667, 0.8333, 0.0686], ["N", 0.0, 0.0, 0.0686], ["N", 0.1667, 0.3333, 0.0686], ["N", 0.3333, 0.6667, 0.0686], ["N", 0.3333, 0.1667, 0.0686], ["N", 0.5, 0.5, 0.0686], ["N", 0.6667, 0.8333, 0.0686], ["N", 0.5, 0.0, 0.0686], ["N", 0.6667, 0.3333, 0.0686], ["N", 0.8333, 0.6667, 0.0686], ["N", 0.8333, 0.1667, 0.0686], ["Ga", 0.0, 0.5, 0.1101], ["Ga", 0.1667, 0.8333, 0.1101], ["Ga", 0.0, 0.0, 0.1101], ["Ga", 0.1667, 0.3333, 0.1101], ["Ga", 0.3333, 0.6667, 0.1101], ["Ga", 0.3333, 0.1667, 0.1101], ["Ga", 0.5, 0.5, 0.1101], ["Ga", 0.6667, 0.8333, 0.1101], ["Ga", 0.5, 0.0, 0.1101], ["Ga", 0.6667, 0.3333, 0.1101], ["Ga", 0.8333, 0.6667, 0.1101], ["Ga", 0.8333, 0.1667, 0.1101], ["N", 0.1667, 0.6667, 0.1237], ["N", 0.3333, 1.0, 0.1237], ["N", 0.1667, 0.1667, 0.1237], ["N", 0.3333, 0.5, 0.1237], ["N", 0.5, 0.8333, 0.1237], ["N", 0.5, 0.3333, 0.1237], ["N", 0.6667, 0.6667, 0.1237], ["N", 0.8333, 1.0, 0.1237], ["N", 0.6667, 0.1667, 0.1237], ["N", 0.8333, 0.5, 0.1237], ["N", 0.0, 0.8333, 0.1237], ["N", 1.0, 0.3333, 0.1237], ["Ga", 0.1667, 0.6667, 0.1652], ["Ga", 0.3333, 1.0, 0.1652], ["Ga", 0.1667, 0.1667, 0.1652], ["Ga", 0.3333, 0.5, 0.1652], ["Ga", 0.5, 0.8333, 0.1652], ["Ga", 0.5, 0.3333, 0.1652], ["Ga", 0.6667, 0.6667, 0.1652], ["Ga", 0.8333, 1.0, 0.1652], ["Ga", 0.6667, 0.1667, 0.1652], ["Ga", 0.8333, 0.5, 0.1652], ["Ga", 0.0, 0.8333, 0.1652], ["Ga", 1.0, 0.3333, 0.1652], ["N", 0.0, 0.5, 0.1788], ["N", 0.1667, 0.8333, 0.1788], ["N", 0.0, 0.0, 0.1788], ["N", 0.1667, 0.3333, 0.1788], ["N", 0.3333, 0.6667, 0.1788], ["N", 0.3333, 0.1667, 0.1788], ["N", 0.5, 0.5, 0.1788], ["N", 0.6667, 0.8333, 0.1788], ["N", 0.5, 0.0, 0.1788], ["N", 0.6667, 0.3333, 0.1788], ["N", 0.8333, 0.6667, 0.1788], ["N", 0.8333, 0.1667, 0.1788], ["Ga", 0.0, 0.5, 0.2203], ["Ga", 0.1667, 0.8333, 0.2203], ["Ga", 0.0, 0.0, 0.2203], ["Ga", 0.1667, 0.3333, 0.2203], ["Ga", 0.3333, 0.6667, 0.2203], ["Ga", 0.3333, 0.1667, 0.2203], ["Ga", 0.5, 0.5, 0.2203], ["Ga", 0.6667, 0.8333, 0.2203], ["Ga", 0.5, 0.0, 0.2203], ["Ga", 0.6667, 0.3333, 0.2203], ["Ga", 0.8333, 0.6667, 0.2203], ["Ga", 0.8333, 0.1667, 0.2203], ["N", 0.1667, 0.6667, 0.2339], ["N", 0.3333, 1.0, 0.2339], ["N", 0.1667, 0.1667, 0.2339], ["N", 0.3333, 0.5, 0.2339], ["N", 0.5, 0.8333, 0.2339], ["N", 0.5, 0.3333, 0.2339], ["N", 0.6667, 0.6667, 0.2339], ["N", 0.8333, 1.0, 0.2339], ["N", 0.6667, 0.1667, 0.2339], ["N", 0.8333, 0.5, 0.2339], ["N", 0.0, 0.8333, 0.2339], ["N", 1.0, 0.3333, 0.2339], ["H", 0.3333, 1.0, 0.2555], ["H", 0.1667, 0.1667, 0.2555], ["H", 0.3333, 0.5, 0.2555], ["H", 0.5, 0.8333, 0.2555], ["H", 0.6667, 0.6667, 0.2555], ["H", 0.6667, 0.1667, 0.2555], ["H", 0.8333, 0.5, 0.2555], ["H", 0.0, 0.8333, 0.2555], ["H", 1.0, 0.3333, 0.2555], ["Hf", 0.1722, 0.2502, 0.7107], ["Lu", 0.8279, 0.9966, 0.656], ["Lu", 0.146, 0.7956, 0.8429], ["O", 0.6649, 0.1851, 0.871], ["Hf", 0.6938, 0.7452, 0.8857], ["O", 0.1632, 0.9535, 0.7443], ["Lu", 0.8818, 0.4867, 0.7829], ["Lu", 0.7562, 0.6569, 0.8217], ["Hf", 0.8689, 0.0065, 0.7225], ["Lu", 0.1926, 0.6205, 0.7143], ["O", 0.1692, 0.8486, 0.9643], ["O", 0.5984, 0.6623, 0.7487], ["O", 0.1492, 0.2876, 0.6352], ["O", 0.4767, 0.0235, 0.6832], ["O", 0.5495, 0.3355, 0.9028], ["N", 0.6615, 0.5648, 0.8648], ["Lu", 0.3189, 0.8507, 0.656], ["O", 0.0614, 0.0939, 0.9093], ["O", 0.1318, 0.7883, 0.7993], ["O", 0.5724, 0.674, 0.8081], ["O", 0.1676, 0.475, 0.9011], ["O", 0.6556, 0.8291, 0.6343], ["O", 0.3622, 0.1968, 0.6326], ["N", 0.0555, 0.6327, 0.749], ["Lu", 0.3297, 0.0343, 0.7152], ["O", 0.2741, 0.3157, 0.8499], ["Lu", 0.4102, 0.5433, 0.7291], ["O", 0.4352, 0.1453, 0.7948], ["Lu", 0.1111, 0.2832, 0.7767], ["O", 0.3171, 0.6432, 0.7535], ["O", 0.8205, 0.4839, 0.8282], ["O", 0.668, 0.3359, 0.6367], ["O", 0.9821, 0.4673, 0.9579], ["Lu", 0.8596, 0.4935, 0.6668], ["Lu", 0.7241, 0.684, 0.7128], ["O", 0.1233, 0.1151, 0.804], ["Hf", 0.2264, 0.1746, 0.9355], ["O", 0.1432, 0.779, 0.9094], ["Lu", 0.5042, 0.6669, 0.6603], ["O", 0.0743, 0.4545, 0.7914], ["O", 0.8315, 0.1666, 0.9642], ["Hf", 0.7615, 0.0759, 0.8761], ["N", 0.7068, 0.986, 0.7471], ["Hf", 0.0352, 0.771, 0.7228], ["O", 0.5061, 0.5046, 0.6353], ["O", 0.3225, 0.0685, 0.9252], ["O", 0.8764, 0.6503, 0.6942], ["Hf", 0.6458, 0.1556, 0.6585], ["O", 0.5014, 0.9861, 0.9603], ["O", 0.7179, 0.8498, 0.692], ["Hf", 0.3316, 0.1705, 0.8246], ["Hf", 0.4558, 0.4081, 0.8744], ["Hf", 0.7207, 0.4017, 0.8648], ["N", 0.5002, 0.2823, 0.8503], ["Lu", 0.4499, 0.112, 0.8846], ["O", 0.6975, 0.3162, 0.6889], ["Lu", 0.8409, 0.2828, 0.7202], ["O", 0.2781, 0.342, 0.7485], ["O", 0.1788, 0.8912, 0.634], ["N", 0.2685, 0.3324, 0.964], ["N", 0.7098, 0.8881, 0.854], ["O", 0.4676, 0.0078, 0.7406], ["Hf", 0.2016, 0.6572, 0.7843], ["O", 0.806, 0.1591, 0.635], ["Lu", 0.5018, 0.7823, 0.8313], ["Lu", 0.1357, 0.4502, 0.6547], ["O", 0.6681, 0.3609, 0.9597], ["Lu", 0.884, 0.0488, 0.9384], ["O", 0.2806, 0.7087, 0.8268], ["Lu", 0.7983, 0.2997, 0.9372], ["O", 0.8881, 0.2055, 0.908], ["O", 0.2807, 0.0087, 0.8514], ["N", 0.8957, 0.853, 0.7378], ["Lu", 0.0159, 0.8765, 0.7793], ["O", 0.0434, 0.0201, 0.9617], ["N", 0.5279, 0.6284, 0.9122], ["O", 0.7516, 0.1031, 0.6904], ["O", 0.2303, 0.4404, 0.6961], ["O", 0.8421, 0.7506, 0.9083], ["N", 0.314, 0.6536, 0.6401], ["Lu", 0.5808, 0.0967, 0.7758], ["O", 0.4185, 0.716, 0.6996], ["Lu", 0.9386, 0.9952, 0.8338], ["O", 0.5042, 0.0074, 0.6317], ["Lu", 0.01, 0.8346, 0.9355], ["O", 0.5644, 0.9146, 0.7976], ["Lu", 0.4893, 0.3471, 0.6642], ["O", 0.9604, 0.8168, 0.84], ["N", 0.3052, 0.1954, 0.6914], ["Lu", 0.1097, 0.2815, 0.8815], ["O", 0.4605, 0.93, 0.9034], ["O", 0.8552, 0.6691, 0.9602], ["O", 0.7576, 0.2976, 0.7608], ["O", 0.8419, 0.8965, 0.7969], ["O", 0.3016, 0.326, 0.9062], ["Hf", 0.3218, 0.8835, 0.9362], ["Lu", 0.3216, 0.5052, 0.9319], ["O", 0.8396, 0.6513, 0.7823], ["Lu", 0.5587, 0.9267, 0.7123], ["N", 0.9971, 0.2096, 0.7379], ["Lu", 0.1669, 0.0853, 0.6523], ["O", 0.971, 0.9756, 0.6312], ["O", 0.5337, 0.5287, 0.6928], ["O", 0.9924, 0.5001, 0.634], ["N", 0.8433, 0.467, 0.9026], ["O", 0.7264, 0.9351, 0.9083], ["N", 0.1997, 0.8122, 0.6973], ["N", 0.3297, 0.6917, 0.9533], ["O", 0.7152, 0.863, 0.9628], ["Hf", 0.6661, 0.8272, 0.7748], ["O", 0.0115, 0.0864, 0.6866], ["Lu", 0.7087, 0.5278, 0.927], ["Lu", 0.5528, 0.8284, 0.9356], ["Lu", 0.0576, 0.5651, 0.9178], ["O", 0.9382, 0.1693, 0.8533], ["O", 0.9966, 0.4525, 0.692]]}, "structure_after_r2scan": {"lattice_angstrom": [[9.567, 5.524, 0.0], [-9.567, 5.524, 0.0], [0.0, 0.0, 47.159]], "sites_fractional": [["Ga", 0.0004, 0.5007, 0.5953], ["Ga", 0.1674, 0.8382, 0.5957], ["Ga", 0.9946, 0.9973, 0.5931], ["Ga", 0.1634, 0.3233, 0.5958], ["Ga", 0.3288, 0.6611, 0.599], ["Ga", 0.3363, 0.1677, 0.5942], ["Ga", 0.4955, 0.4957, 0.5962], ["Ga", 0.6618, 0.8327, 0.5952], ["Ga", 0.4985, 0.9982, 0.5933], ["Ga", 0.662, 0.33, 0.5966], ["Ga", 0.8306, 0.6664, 0.5874], ["Ga", 0.8298, 0.167, 0.5955], ["N", 0.1659, 0.669, 0.5824], ["N", 0.333, 0.0007, 0.5804], ["N", 0.1652, 0.1609, 0.5806], ["N", 0.3294, 0.4955, 0.5824], ["N", 0.4942, 0.8275, 0.5815], ["N", 0.5022, 0.3353, 0.5811], ["N", 0.6626, 0.6653, 0.5813], ["N", 0.8282, 0.9998, 0.5811], ["N", 0.6657, 0.1686, 0.5811], ["N", 0.83, 0.4973, 0.5821], ["N", 0.999, 0.8316, 0.5804], ["N", 0.9983, 0.332, 0.5819], ["Ga", 0.1679, 0.6676, 0.5409], ["Ga", 0.3334, 0.0004, 0.5397], ["Ga", 0.1673, 0.167, 0.5398], ["Ga", 0.3324, 0.4999, 0.541], ["Ga", 0.4982, 0.8317, 0.5404], ["Ga", 0.5005, 0.3338, 0.5401], ["Ga", 0.6637, 0.6664, 0.5394], ["Ga", 0.8321, 0.0004, 0.54], ["Ga", 0.6667, 0.167, 0.5401], ["Ga", 0.8328, 0.4973, 0.5396], ["Ga", 0.0023, 0.8349, 0.5389], ["Ga", 0.0001, 0.3327, 0.5405], ["N", 0.0, 0.5, 0.5263], ["N", 0.1667, 0.8333, 0.5263], ["N", 0.0, 0.0, 0.5263], ["N", 0.1667, 0.3333, 0.5263], ["N", 0.3333, 0.6667, 0.5263], ["N", 0.3333, 0.1667, 0.5263], ["N", 0.5, 0.5, 0.5263], ["N", 0.6667, 0.8333, 0.5263], ["N", 0.5, 0.0, 0.5263], ["N", 0.6667, 0.3333, 0.5263], ["N", 0.8333, 0.6667, 0.5263], ["N", 0.8333, 0.1667, 0.5263], ["Ga", 0.0, 0.5, 0.4848], ["Ga", 0.1667, 0.8333, 0.4848], ["Ga", 0.0, 0.0, 0.4848], ["Ga", 0.1667, 0.3333, 0.4848], ["Ga", 0.3333, 0.6667, 0.4848], ["Ga", 0.3333, 0.1667, 0.4848], ["Ga", 0.5, 0.5, 0.4848], ["Ga", 0.6667, 0.8333, 0.4848], ["Ga", 0.5, 0.0, 0.4848], ["Ga", 0.6667, 0.3333, 0.4848], ["Ga", 0.8333, 0.6667, 0.4848], ["Ga", 0.8333, 0.1667, 0.4848], ["N", 0.1667, 0.6667, 0.4712], ["N", 0.3333, 1.0, 0.4712], ["N", 0.1667, 0.1667, 0.4712], ["N", 0.3333, 0.5, 0.4712], ["N", 0.5, 0.8333, 0.4712], ["N", 0.5, 0.3333, 0.4712], ["N", 0.6667, 0.6667, 0.4712], ["N", 0.8333, 1.0, 0.4712], ["N", 0.6667, 0.1667, 0.4712], ["N", 0.8333, 0.5, 0.4712], ["N", 0.0, 0.8333, 0.4712], ["N", 1.0, 0.3333, 0.4712], ["Ga", 0.1667, 0.6667, 0.4297], ["Ga", 0.3333, 1.0, 0.4297], ["Ga", 0.1667, 0.1667, 0.4297], ["Ga", 0.3333, 0.5, 0.4297], ["Ga", 0.5, 0.8333, 0.4297], ["Ga", 0.5, 0.3333, 0.4297], ["Ga", 0.6667, 0.6667, 0.4297], ["Ga", 0.8333, 1.0, 0.4297], ["Ga", 0.6667, 0.1667, 0.4297], ["Ga", 0.8333, 0.5, 0.4297], ["Ga", 0.0, 0.8333, 0.4297], ["Ga", 1.0, 0.3333, 0.4297], ["N", 0.0, 0.5, 0.4162], ["N", 0.1667, 0.8333, 0.4162], ["N", 0.0, 0.0, 0.4162], ["N", 0.1667, 0.3333, 0.4162], ["N", 0.3333, 0.6667, 0.4162], ["N", 0.3333, 0.1667, 0.4162], ["N", 0.5, 0.5, 0.4162], ["N", 0.6667, 0.8333, 0.4162], ["N", 0.5, 0.0, 0.4162], ["N", 0.6667, 0.3333, 0.4162], ["N", 0.8333, 0.6667, 0.4162], ["N", 0.8333, 0.1667, 0.4162], ["Ga", 0.0, 0.5, 0.3747], ["Ga", 0.1667, 0.8333, 0.3747], ["Ga", 0.0, 0.0, 0.3747], ["Ga", 0.1667, 0.3333, 0.3747], ["Ga", 0.3333, 0.6667, 0.3747], ["Ga", 0.3333, 0.1667, 0.3747], ["Ga", 0.5, 0.5, 0.3747], ["Ga", 0.6667, 0.8333, 0.3747], ["Ga", 0.5, 0.0, 0.3747], ["Ga", 0.6667, 0.3333, 0.3747], ["Ga", 0.8333, 0.6667, 0.3747], ["Ga", 0.8333, 0.1667, 0.3747], ["N", 0.1667, 0.6667, 0.3611], ["N", 0.3333, 1.0, 0.3611], ["N", 0.1667, 0.1667, 0.3611], ["N", 0.3333, 0.5, 0.3611], ["N", 0.5, 0.8333, 0.3611], ["N", 0.5, 0.3333, 0.3611], ["N", 0.6667, 0.6667, 0.3611], ["N", 0.8333, 1.0, 0.3611], ["N", 0.6667, 0.1667, 0.3611], ["N", 0.8333, 0.5, 0.3611], ["N", 0.0, 0.8333, 0.3611], ["N", 1.0, 0.3333, 0.3611], ["H", 0.3333, 1.0, 0.3395], ["H", 0.1667, 0.1667, 0.3395], ["H", 0.3333, 0.5, 0.3395], ["H", 0.5, 0.8333, 0.3395], ["H", 0.6667, 0.6667, 0.3395], ["H", 0.6667, 0.1667, 0.3395], ["H", 0.8333, 0.5, 0.3395], ["H", 0.0, 0.8333, 0.3395], ["H", 1.0, 0.3333, 0.3395], ["Ga", 0.0011, 0.4964, 0.997], ["Ga", 0.1672, 0.8357, 0.0024], ["Ga", 0.0049, 0.9999, 0.002], ["Ga", 0.1802, 0.3315, 0.9998], ["Ga", 0.3323, 0.6741, 0.995], ["Ga", 0.3318, 0.1822, 0.0014], ["Ga", 0.4942, 0.4977, 0.004], ["Ga", 0.6733, 0.8375, 0.0008], ["Ga", 0.5045, 0.0032, 0.9985], ["Ga", 0.6698, 0.3381, 0.9988], ["Ga", 0.8372, 0.6639, 0.9987], ["Ga", 0.8379, 0.1684, 0.0025], ["N", 0.1662, 0.6655, 0.0126], ["N", 0.3379, 0.0108, 0.0122], ["N", 0.1642, 0.164, 0.0166], ["N", 0.3344, 0.5097, 0.0135], ["N", 0.5016, 0.8344, 0.0127], ["N", 0.5042, 0.337, 0.0142], ["N", 0.6676, 0.664, 0.0125], ["N", 0.839, 0.0016, 0.015], ["N", 0.6683, 0.1704, 0.0132], ["N", 0.8377, 0.4993, 0.0132], ["N", 0.9978, 0.8312, 0.0145], ["N", 0.0112, 0.336, 0.0127], ["Ga", 0.1665, 0.665, 0.0541], ["Ga", 0.3347, 0.002, 0.0545], ["Ga", 0.1659, 0.1663, 0.0567], ["Ga", 0.3324, 0.5023, 0.055], ["Ga", 0.499, 0.8326, 0.0541], ["Ga", 0.5011, 0.3331, 0.0558], ["Ga", 0.6679, 0.667, 0.0548], ["Ga", 0.8343, 0.0003, 0.0557], ["Ga", 0.666, 0.1669, 0.0546], ["Ga", 0.8347, 0.5, 0.0543], ["Ga", 0.9992, 0.8327, 0.0554], ["Ga", 0.0024, 0.3349, 0.0543], ["N", 0.0, 0.5, 0.0686], ["N", 0.1667, 0.8333, 0.0686], ["N", 0.0, 0.0, 0.0686], ["N", 0.1667, 0.3333, 0.0686], ["N", 0.3333, 0.6667, 0.0686], ["N", 0.3333, 0.1667, 0.0686], ["N", 0.5, 0.5, 0.0686], ["N", 0.6667, 0.8333, 0.0686], ["N", 0.5, 0.0, 0.0686], ["N", 0.6667, 0.3333, 0.0686], ["N", 0.8333, 0.6667, 0.0686], ["N", 0.8333, 0.1667, 0.0686], ["Ga", 0.0, 0.5, 0.1101], ["Ga", 0.1667, 0.8333, 0.1101], ["Ga", 0.0, 0.0, 0.1101], ["Ga", 0.1667, 0.3333, 0.1101], ["Ga", 0.3333, 0.6667, 0.1101], ["Ga", 0.3333, 0.1667, 0.1101], ["Ga", 0.5, 0.5, 0.1101], ["Ga", 0.6667, 0.8333, 0.1101], ["Ga", 0.5, 0.0, 0.1101], ["Ga", 0.6667, 0.3333, 0.1101], ["Ga", 0.8333, 0.6667, 0.1101], ["Ga", 0.8333, 0.1667, 0.1101], ["N", 0.1667, 0.6667, 0.1237], ["N", 0.3333, 1.0, 0.1237], ["N", 0.1667, 0.1667, 0.1237], ["N", 0.3333, 0.5, 0.1237], ["N", 0.5, 0.8333, 0.1237], ["N", 0.5, 0.3333, 0.1237], ["N", 0.6667, 0.6667, 0.1237], ["N", 0.8333, 1.0, 0.1237], ["N", 0.6667, 0.1667, 0.1237], ["N", 0.8333, 0.5, 0.1237], ["N", 0.0, 0.8333, 0.1237], ["N", 1.0, 0.3333, 0.1237], ["Ga", 0.1667, 0.6667, 0.1652], ["Ga", 0.3333, 1.0, 0.1652], ["Ga", 0.1667, 0.1667, 0.1652], ["Ga", 0.3333, 0.5, 0.1652], ["Ga", 0.5, 0.8333, 0.1652], ["Ga", 0.5, 0.3333, 0.1652], ["Ga", 0.6667, 0.6667, 0.1652], ["Ga", 0.8333, 1.0, 0.1652], ["Ga", 0.6667, 0.1667, 0.1652], ["Ga", 0.8333, 0.5, 0.1652], ["Ga", 0.0, 0.8333, 0.1652], ["Ga", 1.0, 0.3333, 0.1652], ["N", 0.0, 0.5, 0.1788], ["N", 0.1667, 0.8333, 0.1788], ["N", 0.0, 0.0, 0.1788], ["N", 0.1667, 0.3333, 0.1788], ["N", 0.3333, 0.6667, 0.1788], ["N", 0.3333, 0.1667, 0.1788], ["N", 0.5, 0.5, 0.1788], ["N", 0.6667, 0.8333, 0.1788], ["N", 0.5, 0.0, 0.1788], ["N", 0.6667, 0.3333, 0.1788], ["N", 0.8333, 0.6667, 0.1788], ["N", 0.8333, 0.1667, 0.1788], ["Ga", 0.0, 0.5, 0.2203], ["Ga", 0.1667, 0.8333, 0.2203], ["Ga", 0.0, 0.0, 0.2203], ["Ga", 0.1667, 0.3333, 0.2203], ["Ga", 0.3333, 0.6667, 0.2203], ["Ga", 0.3333, 0.1667, 0.2203], ["Ga", 0.5, 0.5, 0.2203], ["Ga", 0.6667, 0.8333, 0.2203], ["Ga", 0.5, 0.0, 0.2203], ["Ga", 0.6667, 0.3333, 0.2203], ["Ga", 0.8333, 0.6667, 0.2203], ["Ga", 0.8333, 0.1667, 0.2203], ["N", 0.1667, 0.6667, 0.2339], ["N", 0.3333, 1.0, 0.2339], ["N", 0.1667, 0.1667, 0.2339], ["N", 0.3333, 0.5, 0.2339], ["N", 0.5, 0.8333, 0.2339], ["N", 0.5, 0.3333, 0.2339], ["N", 0.6667, 0.6667, 0.2339], ["N", 0.8333, 1.0, 0.2339], ["N", 0.6667, 0.1667, 0.2339], ["N", 0.8333, 0.5, 0.2339], ["N", 0.0, 0.8333, 0.2339], ["N", 1.0, 0.3333, 0.2339], ["H", 0.3333, 1.0, 0.2555], ["H", 0.1667, 0.1667, 0.2555], ["H", 0.3333, 0.5, 0.2555], ["H", 0.5, 0.8333, 0.2555], ["H", 0.6667, 0.6667, 0.2555], ["H", 0.6667, 0.1667, 0.2555], ["H", 0.8333, 0.5, 0.2555], ["H", 0.0, 0.8333, 0.2555], ["H", 1.0, 0.3333, 0.2555], ["Hf", 0.1713, 0.2368, 0.7109], ["Lu", 0.8305, 0.9921, 0.6567], ["Lu", 0.144, 0.7793, 0.8433], ["O", 0.6623, 0.1714, 0.8715], ["Hf", 0.6883, 0.7311, 0.8857], ["O", 0.1609, 0.9424, 0.7446], ["Lu", 0.8805, 0.4731, 0.7836], ["Lu", 0.7544, 0.643, 0.8221], ["Hf", 0.8672, 0.9938, 0.7235], ["Lu", 0.1894, 0.6094, 0.7148], ["O", 0.1646, 0.8387, 0.9641], ["O", 0.5944, 0.6473, 0.7488], ["O", 0.1408, 0.2883, 0.634], ["O", 0.4768, 0.0119, 0.6839], ["O", 0.545, 0.3194, 0.9035], ["N", 0.6542, 0.5497, 0.8652], ["Lu", 0.3197, 0.8392, 0.6569], ["O", 0.059, 0.0768, 0.9101], ["O", 0.1337, 0.7775, 0.7996], ["O", 0.5694, 0.6566, 0.8082], ["O", 0.1683, 0.4625, 0.903], ["O", 0.6596, 0.8248, 0.634], ["O", 0.3492, 0.1887, 0.6327], ["N", 0.0549, 0.6215, 0.7492], ["Lu", 0.3287, 0.0221, 0.7162], ["O", 0.2669, 0.2974, 0.8515], ["Lu", 0.4065, 0.5296, 0.7291], ["O", 0.4357, 0.1289, 0.7961], ["Lu", 0.1115, 0.2702, 0.7772], ["O", 0.3158, 0.6306, 0.7536], ["O", 0.8164, 0.4673, 0.8289], ["O", 0.6629, 0.3261, 0.6368], ["O", 0.9758, 0.4584, 0.9583], ["Lu", 0.8573, 0.4823, 0.6676], ["Lu", 0.7222, 0.6721, 0.7132], ["O", 0.1214, 0.0974, 0.8039], ["Hf", 0.2268, 0.1594, 0.9361], ["O", 0.1386, 0.765, 0.9096], ["Lu", 0.5095, 0.6622, 0.6604], ["O", 0.0721, 0.4417, 0.7908], ["O", 0.8359, 0.1631, 0.9642], ["Hf", 0.7602, 0.0637, 0.8761], ["N", 0.7044, 0.9723, 0.7478], ["Hf", 0.033, 0.7601, 0.7234], ["O", 0.5091, 0.4997, 0.635], ["O", 0.3167, 0.0532, 0.9249], ["O", 0.8759, 0.6414, 0.6939], ["Hf", 0.6439, 0.1461, 0.6595], ["O", 0.4992, 0.98, 0.9597], ["O", 0.7152, 0.838, 0.6918], ["Hf", 0.3295, 0.1535, 0.8252], ["Hf", 0.4497, 0.3915, 0.8752], ["Hf", 0.7153, 0.3878, 0.8654], ["N", 0.4952, 0.2682, 0.8509], ["Lu", 0.4475, 0.097, 0.8849], ["O", 0.6932, 0.3054, 0.6892], ["Lu", 0.841, 0.2708, 0.721], ["O", 0.277, 0.3284, 0.7485], ["O", 0.1785, 0.8778, 0.634], ["N", 0.2938, 0.3137, 0.9684], ["N", 0.7076, 0.8754, 0.8539], ["O", 0.4657, 0.9944, 0.7414], ["Hf", 0.2003, 0.6448, 0.7843], ["O", 0.8012, 0.1494, 0.6348], ["Lu", 0.4977, 0.7637, 0.8315], ["Lu", 0.138, 0.4477, 0.6552], ["O", 0.6641, 0.3536, 0.9601], ["Lu", 0.8803, 0.0381, 0.9387], ["O", 0.2756, 0.6888, 0.8271], ["Lu", 0.7885, 0.2863, 0.9371], ["O", 0.8876, 0.1952, 0.908], ["O", 0.2813, 0.9916, 0.8517], ["N", 0.8926, 0.8401, 0.7385], ["Lu", 0.0165, 0.8657, 0.7803], ["O", 0.0436, 0.0155, 0.9624], ["N", 0.524, 0.6158, 0.9133], ["O", 0.7514, 0.0933, 0.6905], ["O", 0.2263, 0.4252, 0.6961], ["O", 0.8383, 0.7388, 0.9079], ["N", 0.3184, 0.6482, 0.6394], ["Lu", 0.5825, 0.0813, 0.7763], ["O", 0.4129, 0.7041, 0.6988], ["Lu", 0.9376, 0.9809, 0.8344], ["O", 0.4999, 0.0028, 0.6318], ["Lu", 0.0077, 0.8269, 0.9348], ["O", 0.557, 0.8944, 0.7975], ["Lu", 0.4852, 0.3374, 0.6645], ["O", 0.96, 0.8028, 0.8399], ["N", 0.3058, 0.1831, 0.6917], ["Lu", 0.1046, 0.2667, 0.8832], ["O", 0.4532, 0.9121, 0.9035], ["O", 0.8508, 0.6639, 0.9601], ["O", 0.7564, 0.285, 0.761], ["O", 0.8388, 0.8819, 0.7976], ["O", 0.2966, 0.3132, 0.9082], ["Hf", 0.3166, 0.8678, 0.9365], ["Lu", 0.3238, 0.4926, 0.9338], ["O", 0.8381, 0.6373, 0.7828], ["Lu", 0.556, 0.9129, 0.713], ["N", 0.9963, 0.1978, 0.7383], ["Lu", 0.1648, 0.0558, 0.6546], ["O", 0.9753, 0.9736, 0.6312], ["O", 0.5313, 0.5184, 0.6924], ["O", 0.9916, 0.4953, 0.634], ["N", 0.8385, 0.4547, 0.9032], ["O", 0.7234, 0.9235, 0.9082], ["N", 0.1963, 0.8022, 0.6973], ["N", 0.3272, 0.6806, 0.9538], ["O", 0.7126, 0.8588, 0.963], ["Hf", 0.6646, 0.8111, 0.7752], ["O", 0.011, 0.0728, 0.687], ["Lu", 0.7032, 0.5177, 0.9273], ["Lu", 0.5493, 0.8171, 0.9353], ["Lu", 0.0532, 0.551, 0.9181], ["O", 0.9364, 0.1557, 0.8535], ["O", 0.9931, 0.4404, 0.6923]]}, "definitions": "The barrier for holes is the channel's valence edge less the insulator's, and that for electrons is the insulator's conduction edge less the channel's. By our own rule, the glass's valence edge passes over one filled level for every 20 anions, which in oxides usually puts it 0.2 to 0.7 eV under the highest, and with nitrogen can put it further. Its conduction edge passes over up to as many empty levels that are spread over fewer than ten atoms.", "run_times": ["r²SCAN and HSE06 on the channel's crystal (4 atoms): 11 s on 16 vCPUs (Intel Xeon).", "melt, quench and vibrations of the glass with PET-MAD, 6 runs (100 atoms): 1,238 to 2,257 s each on 4 vCPUs (AMD EPYC, Intel Xeon).", "r²SCAN relaxation of the glass in the DFT code, 6 runs (100 atoms): 292 to 908 s each on 16 vCPUs (Intel Xeon).", "levels of the glass in the DFT code, once with HSE06 and twice with dielectric-dependent PBE0, 6 runs (100 atoms): 770 to 1,617 s each on 16 vCPUs (Intel Xeon).", "melt and quench of the insulator on the channel with PET-MAD, 10 runs (284 atoms): 658 to 1,977 s each on 16 vCPUs (AMD EPYC, Intel Xeon).", "r²SCAN relaxation of the stack in the DFT code, 10 runs (374 atoms): 599 to 1,873 s each on 16 vCPUs (Intel Xeon)."]}